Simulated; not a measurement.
{"formula": "TaPdB", "space_group": "Cmcm", "property": "electric field gradients and quadrupole couplings", "method": {"name": "r²SCAN", "program": "our DFT code", "known_error": "In our tests on 74 crystals, 83 quadrupole couplings of various elements lay typically 10% from the measured ones, and within 25% four times in five, though small ones can be far off."}, "notes": ["The gradients are for atoms at rest. Vzz is the tensor's principal value of largest size. A coupling is the size of eQVzz/h, for the isotope's tabulated quadrupole moment Q (Stone, IAEA, INDC(NDS)-0833, 2021).", "Spin–orbit coupling is left out, which can move the gradients at and beside Ta. In our tests it moved some heavy elements' by next to nothing, and Bi's in Bi₂Se₃ by over half.", "The gradient at Pd is what is left of large parts that cancel. In our repeats of gradients over 0.3 × 10²¹ V/m² that passed our other checks, our DFT code's and VASP's sizes differed by over a quarter at 3 of 36 sites of Pd and 12 of 55 of Pt."], "caution": "Some of these results are doubtful; see the notes after them.", "structure": {"cell": {"a": 3.376, "b": 14.175, "c": 3.1}, "sites": [["Ta", "4c", 0, 0.0901, 0.25], ["Pd", "4c", 0, 0.3031, 0.25], ["B", "4c", 0, 0.4687, 0.25]], "relaxed_in": "r²SCAN", "starting_structure": "a calculated one from the Open Quantum Materials Database"}, "values": {"sites": {"Ta": {"Vzz_1e21_V_per_m2": -5.08, "asymmetry": 0.29, "isotope": "181Ta", "quadrupole_coupling_size_MHz": 389, "highest_NQR_line_MHz": 82.7}, "Pd": {"Vzz_1e21_V_per_m2": 1.24, "asymmetry": 0.97, "isotope": "105Pd", "quadrupole_coupling_size_MHz": 19.7, "highest_NQR_line_MHz": 5.24}, "B": {"Vzz_1e21_V_per_m2": 0.09, "asymmetry": 0.26, "Vzz_axis": "along b", "isotope": "11B", "quadrupole_coupling_size_MHz": 0.089, "highest_NQR_line_MHz": 0.045}}}, "ground_state": {"method": "r²SCAN", "program": "our DFT code", "energy_above_hull_meV_per_atom": 0, "magnetic_order": "none"}, "notes_on_the_results": {"notes": ["By Löwdin's projections, B's p orbital along the axis of Vzz holds 0.94 electrons, and the two across it 0.89 each on average. These counts move charge from anions to cations, so they compare only between sites with like neighbours, and to about 0.03 electron. In our tests an imbalance of under 0.2 electron followed the gradient poorly.", "At Ta and Pd, a coarser mesh of k-points may change the gradient by up to a quarter, or by 0.04 × 10²¹ V/m² where it is small.", "Where the asymmetry is near 1, Vzz's sign and axis say little."]}, "run_times": {"this_property": ["Our DFT code, r²SCAN single point with electric field gradients (6 atoms, 4,992 k-points): 10 s on 16 vCPUs (AMD EPYC).", "Our DFT code, r²SCAN single point with electric field gradients (6 atoms, 2,560 k-points): 26 s on 4 vCPUs (AMD EPYC).", "Our DFT code, r²SCAN single point (6 atoms, 1,200 k-points): 17 s on 4 vCPUs (AMD EPYC).", "Together these used 5.5 vCPU-minutes."]}}